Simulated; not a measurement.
{"molecule": "Nb(NtBu)Cl", "what": "How (tert-butylimido)chloroniobium ionises, takes up an electron and breaks into ions, in the gas", "formula": "C4H9ClNNb", "ligands": {"NtBu": "tert-butylimido"}, "about": "Each species is calculated as one molecule in vacuum, in its lowest form found. Molecules are chosen to fill series, and some have never been made.", "series": ["The ions of M(NtBu)Cl, in the gas", "The ions of Nb(NtBu)X, in the gas", "The ions of Nb(NtBu)Clₙ, in the gas", "Ions by the loss of NtBu from M(NtBu)Cl, in the gas", "Ions by the loss of NtBu from Nb(NtBu)X, in the gas", "Ions by the loss of NtBu from Nb(NtBu)Clₙ, in the gas", "Ions by the loss of Cl from M(NtBu)Cl, in the gas", "Ions by the loss of X from Nb(NtBu)X, in the gas", "Ions by the loss of Cl from Nb(NtBu)Clₙ, in the gas"], "method": {"program": "PySCF 2.15.1, with density fitting. Our own code converges most of its orbitals, by direct minimisation, moves the atoms, and does some of its sums in a faster order.", "structures": "Relaxed in ωB97X-D3(BJ) and def2-TZVP (def2-SVP on C and H past 12 atoms), with core potentials beyond Kr, and with diffuse s and p functions for an anion. Differences of its forces gave the harmonic vibrations. Hirshfeld's charges and spins rest on spherical, spin-restricted Hartree–Fock atoms in their ground configurations, with fractional fillings.", "search": "A neutral's shapes, conformers and spins were searched with the learned potential OrbMol-v2, and then with DFT. Each ion was relaxed in its likely spins, first in def2-SVP, from the neutral's structure, from forms that the potential proposed and, with up to 8 atoms, from stretched and bent ones. It's the lowest form that any start reached, even if its bonds changed. Other isomers weren't searched for, and may lie lower.", "energies": "Differences of single points on those structures, with all electrons and scalar relativity (X2C), in x2c-TZVPPall with diffuse s, p and d functions (on H, x2c-TZVPall with a diffuse s). Each electronic state is the lowest found in ωB97X-D3(BJ), and the other methods start from it. Open shells are unrestricted, and so is a singlet where that was found to lower it. The main method is ωB97M-V, whose VV10 term is added after convergence, and B2GP-PLYP is a double hybrid. Each species has the spin that is lowest in ωB97M-V, unless all three other functionals put another lower. PBE0, and r²SCAN more so, tend to spread a hole or an extra electron too widely, which makes such ions too stable. An anion counts only if it holds its electron, in ωB97M-V and at its own structure, since the energy of one that doesn't depends on the basis.", "CCSD(T)": "On BHandHLYP's determinant of the same state, in x2c-QZVPPall with diffuse s to f functions (on H, x2c-TZVPPall with diffuse s and p). The empty orbitals are cut to the natural ones with fillings over about 10⁻⁴, and MP2 adds the rest. The valence is correlated, with the outer core of groups 1 to 12 and the filled d shell of groups 13 and 14. It isn't extrapolated to a complete basis.", "shared_terms": "Every method's value includes the same spin–orbit shift, from two-component X2C with Boettger's screening, in a split-valence basis, with 30% exact and 70% non-collinear Slater exchange, whose spin part is scaled where a transition metal's spin would otherwise change. In tests that scaling itself lowered a state by up to 0.14 eV (2% of an ionisation energy), and which states had it isn't recorded. The shift can also miss much of a degenerate level's lowering, which matters most in small radicals of heavy metals. Adiabatic values and thresholds are for 0 K, with the same unscaled zero-point energies. Vertical ones have none. An affinity is positive where the anion lies below the neutral.", "neutrals_whose_search_was_refined_in_PBE0-D3(BJ)_in_dft": ["NbCl"]}, "checks_against_measurements": ["On 24 measured vertical ionisation energies of transition metals' compounds (d⁰ and d¹⁰ halides and oxides, metallocenes and two carbonyls), ωB97M-V is off by a mean of 0.22 eV (2.3%), which passes the limit of 5% that was set beforehand, as do its trends. It had no case like this one, so this counts as unchecked.", "On 23 measured adiabatic ionisation energies of transition metals' compounds (small oxides, carbonyls, Cp compounds and three monofluorides), ωB97M-V is off by a mean of 0.22 eV (2.9%), which passes the limit of 5% that was set beforehand, as do its trends. It had no case like this one, so this counts as unchecked.", "On 36 measured adiabatic electron affinities of transition metals' compounds (mostly oxides and carbonyls, with only two halides), ωB97M-V is off by a mean of 0.20 eV (9.8%), which passes the limit of 12% that was set beforehand, as do its trends. It had no case like this one, so this counts as unchecked.", "On 14 measured vertical detachment energies (two thirds of them of metal halides' closed-shell anions), ωB97M-V is off by a mean of 0.13 eV (2.7%), but that is too few to judge. It gave no value for 1 more. Its mean signed error is -2.0%, and its largest is 0.22 eV. Its differences between related molecules are 17% off, and 5 of the 5 that are clearly not zero have the right sign. The other methods' mean errors are PBE0-D3(BJ) 11.1% on 14, r²SCAN-D4 15.0% on 14, B2GP-PLYP-D3(BJ) 5.4% on 14, CCSD(T) 1.2% on 14.", "On 16 measured thresholds of dissociative ionisation (of halomethanes, three hydrides and three carbonyls), ωB97M-V is off by a mean of 0.25 eV (2.1%), which passes the limit of 3% that was set beforehand, as do its trends. It had no case like this one, so this counts as unchecked.", "Vertical affinities and the other thresholds have no check of their own."], "check_of_the_search": "120 of these molecules, of up to 25 atoms, were drawn at random and calculated again from other starts, with twice the search. Of 63 main-group ones, 59 kept their ionisation energies and adiabatic affinity within 0.05 eV (about 0.5% of an ionisation energy), and in 1 a value changed by over 0.2 eV or only one search found the ion. Of 57 with a transition metal, 54 kept their ionisation energies and adiabatic affinity within 0.05 eV (about 0.5% of an ionisation energy), and in none a value changed by over 0.2 eV or only one search found the ion.", "check_in_a_second_code": "Psi4 1.11 repeated ωB97M-V's single points for 56 small molecules drawn at random, from its own first guess and with no search for the electronic state. Of 99 adiabatic ionisation energies and affinities, 88 agree within 0.02 eV (about 0.2% of an ionisation energy, or 1% of an affinity), and 9 differ by over 0.1 eV. In 8 of those Psi4's total energies are the higher, as they would be if it stopped in a higher state. The median difference is 0.3 meV. ", "doubts": ["Some of these results are doubtful; see the notes after them."], "ionisation": {"vertical_ionisation_energy": {"eV": {"ωB97M-V": 7.0, "PBE0-D3(BJ)": 7.01, "r²SCAN-D4": 6.97, "B2GP-PLYP-D3(BJ)": 6.94, "CCSD(T)": 6.95}, "agreement": "They agree on its sign, and span 0.07 eV (1% of ωB97M-V's).", "of_which_eV": {"spin–orbit": 0.0}}, "adiabatic_ionisation_energy": {"eV": {"ωB97M-V": 6.82, "PBE0-D3(BJ)": 6.8, "r²SCAN-D4": 6.78, "B2GP-PLYP-D3(BJ)": 6.69, "CCSD(T)": 6.77}, "agreement": "They agree on its sign, and span 0.13 eV (2% of ωB97M-V's).", "of_which_eV": {"zero-point": 0.02, "spin–orbit": 0.01}}, "the_ion's_relaxation_from_the_neutral's_structure_in_ωB97M-V_eV": -0.2, "the_orbital_that_is_emptied_in_ωB97M-V": {"percent_on": {"Nb 4d": 86, "Cl 3p": 7, "beyond the free atoms' filled and partly filled shells": 5}, "rms_radius_Å": 1.4, "without_that_electron_it_is_a": "doublet"}}, "attachment": {"vertical_electron_affinity": {"eV": {"ωB97M-V": 1.07, "PBE0-D3(BJ)": 0.94, "r²SCAN-D4": 0.92, "B2GP-PLYP-D3(BJ)": 0.93, "CCSD(T)": 1.13}, "agreement": "They agree on its sign, and span 0.21 eV (20% of ωB97M-V's).", "of_which_eV": {"spin–orbit": 0.02}}, "adiabatic_electron_affinity": {"eV": {"ωB97M-V": 1.41, "PBE0-D3(BJ)": 1.44, "r²SCAN-D4": 1.42, "B2GP-PLYP-D3(BJ)": 1.31, "CCSD(T)": 1.46}, "agreement": "They agree on its sign, and span 0.15 eV (11% of ωB97M-V's).", "of_which_eV": {"zero-point": 0.04, "spin–orbit": -0.01}}, "anion's_vertical_detachment_energy": {"eV": {"ωB97M-V": 1.73, "PBE0-D3(BJ)": 1.81, "r²SCAN-D4": 1.78, "B2GP-PLYP-D3(BJ)": 1.66, "CCSD(T)": 1.72}, "agreement": "They agree on its sign, and span 0.15 eV (9% of ωB97M-V's).", "of_which_eV": {"spin–orbit": -0.02}}, "the_ion's_relaxation_from_the_neutral's_structure_in_ωB97M-V_eV": -0.33, "the_extra_electron's_orbital_in_the_relaxed_anion_in_ωB97M-V": {"percent_on": {"Nb 4d": 70, "Nb 5s": 24, "beyond the free atoms' filled and partly filled shells": 4}, "rms_radius_Å": 1.6, "without_that_electron_it_is_a": "triplet"}}, "breaking": {"a_threshold_is": "The least energy that an electron has to bring, for two parts at rest in their lowest forms. An ion can appear later than that, since no barrier or rate of breaking is calculated, and attachment happens only at the molecule's resonances, which aren't calculated either. A negative threshold means that the step gives out energy. To break a bond into neutrals or an ion pair, an electron usually has to excite the molecule first, which can take several eV more than the energy given. Only the breaks that are listed were calculated, and another, such as one within a ligand or the loss of H2 or HX, may need less.", "breaks": [{"parts": [{"species": "NbCl", "name": "niobium monochloride", "spins": {"NbCl": "quintet", "NbCl⁺": "quartet", "NbCl⁻": "sextet"}, "in_ωB97M-V_eV": {"adiabatic ionisation energy": 7.17, "adiabatic electron affinity": 1.02}}, {"species": "NtBu", "name": "tert-butylnitrene", "spins": {"NtBu": "triplet", "NtBu⁺": "doublet", "NtBu⁻": "doublet"}, "in_ωB97M-V_eV": {"adiabatic ionisation energy, to NtBu⁺ (rearranged)": 6.0, "adiabatic electron affinity": 0.28}, "notes": ["NtBu⁺ has 1 stretched or broken C–C bond (2.60 Å) and 1 new C–N contact at a bonding distance (1.42 Å)."]}], "thresholds": [{"bond dissociation energy at 0 K": "Nb(NtBu)Cl → NbCl + NtBu", "eV": {"ωB97M-V": 5.31, "PBE0-D3(BJ)": 5.27, "r²SCAN-D4": 5.3, "B2GP-PLYP-D3(BJ)": 5.82, "CCSD(T)": 5.76}, "agreement": "They agree on its sign, and span 0.55 eV (10% of ωB97M-V's).", "of_which_eV": {"zero-point": -0.1, "spin–orbit": -0.01}}, {"dissociative ionisation": "e⁻ + Nb(NtBu)Cl → NbCl⁺ + NtBu + 2 e⁻", "eV": {"ωB97M-V": 12.47, "PBE0-D3(BJ)": 12.53, "r²SCAN-D4": 12.6, "B2GP-PLYP-D3(BJ)": 12.93, "CCSD(T)": 12.9}, "agreement": "They agree on its sign, and span 0.46 eV (4% of ωB97M-V's).", "of_which_eV": {"zero-point": -0.1, "spin–orbit": 0.0}, "dissociation_energy_of_Nb(NtBu)Cl⁺_into_these_in_ωB97M-V_eV": 5.65}, {"dissociative ionisation": "e⁻ + Nb(NtBu)Cl → NbCl + NtBu⁺ (rearranged) + 2 e⁻", "eV": {"ωB97M-V": 11.31, "PBE0-D3(BJ)": 11.19, "r²SCAN-D4": 11.2, "B2GP-PLYP-D3(BJ)": 11.83, "CCSD(T)": 11.91}, "agreement": "They agree on its sign, and span 0.72 eV (6% of ωB97M-V's).", "of_which_eV": {"zero-point": -0.1, "spin–orbit": -0.01}, "dissociation_energy_of_Nb(NtBu)Cl⁺_into_these_in_ωB97M-V_eV": 4.49}, {"dissociative attachment": "e⁻ + Nb(NtBu)Cl → NbCl⁻ + NtBu", "eV": {"ωB97M-V": 4.29, "PBE0-D3(BJ)": 4.16, "r²SCAN-D4": 4.14, "B2GP-PLYP-D3(BJ)": 4.86, "CCSD(T)": 4.69}, "agreement": "They agree on its sign, and span 0.72 eV (17% of ωB97M-V's).", "of_which_eV": {"zero-point": -0.11, "spin–orbit": 0.0}, "dissociation_energy_of_Nb(NtBu)Cl⁻_into_these_in_ωB97M-V_eV": 5.7}, {"dissociative attachment": "e⁻ + Nb(NtBu)Cl → NbCl + NtBu⁻", "eV": {"ωB97M-V": 5.03, "PBE0-D3(BJ)": 5.07, "r²SCAN-D4": 5.02, "B2GP-PLYP-D3(BJ)": 5.58, "CCSD(T)": 5.44}, "agreement": "They agree on its sign, and span 0.56 eV (11% of ωB97M-V's).", "of_which_eV": {"zero-point": -0.18, "spin–orbit": -0.01}, "dissociation_energy_of_Nb(NtBu)Cl⁻_into_these_in_ωB97M-V_eV": 6.44}, {"ion pair": "e⁻ + Nb(NtBu)Cl → NbCl⁻ + NtBu⁺ (rearranged) + e⁻", "eV": {"ωB97M-V": 10.29, "PBE0-D3(BJ)": 10.09, "r²SCAN-D4": 10.04, "B2GP-PLYP-D3(BJ)": 10.86, "CCSD(T)": 10.84}, "agreement": "They agree on its sign, and span 0.82 eV (8% of ωB97M-V's).", "of_which_eV": {"zero-point": -0.11, "spin–orbit": 0.0}}]}, {"parts": [{"species": "Nb(NtBu)", "name": "(tert-butylimido)niobium", "spins": {"Nb(NtBu)": "quartet", "Nb(NtBu)⁺": "triplet", "Nb(NtBu)⁻": "triplet"}, "in_ωB97M-V_eV": {"adiabatic ionisation energy": 6.26, "adiabatic electron affinity": 0.93}}, {"species": "Cl", "name": "chlorine atom", "spins": {"Cl": "doublet", "Cl⁺": "triplet", "Cl⁻": "singlet"}, "in_ωB97M-V_eV": {"adiabatic ionisation energy": 12.99, "adiabatic electron affinity": 3.59}}], "thresholds": [{"bond dissociation energy at 0 K": "Nb(NtBu)Cl → Nb(NtBu) + Cl", "eV": {"ωB97M-V": 4.79, "PBE0-D3(BJ)": 4.64, "r²SCAN-D4": 4.73, "B2GP-PLYP-D3(BJ)": 4.81, "CCSD(T)": 4.74}, "agreement": "They agree on its sign, and span 0.17 eV (4% of ωB97M-V's).", "of_which_eV": {"zero-point": -0.04, "spin–orbit": -0.03}}, {"dissociative ionisation": "e⁻ + Nb(NtBu)Cl → Nb(NtBu)⁺ + Cl + 2 e⁻", "eV": {"ωB97M-V": 11.06, "PBE0-D3(BJ)": 11.12, "r²SCAN-D4": 11.2, "B2GP-PLYP-D3(BJ)": 11.2, "CCSD(T)": 11.22}, "agreement": "They agree on its sign, and span 0.16 eV (1% of ωB97M-V's).", "of_which_eV": {"zero-point": -0.03, "spin–orbit": -0.03}, "dissociation_energy_of_Nb(NtBu)Cl⁺_into_these_in_ωB97M-V_eV": 4.24}, {"dissociative ionisation": "e⁻ + Nb(NtBu)Cl → Nb(NtBu) + Cl⁺ + 2 e⁻", "eV": {"ωB97M-V": 17.78, "PBE0-D3(BJ)": 17.61, "r²SCAN-D4": 17.76, "B2GP-PLYP-D3(BJ)": 17.7, "CCSD(T)": 17.64}, "agreement": "They agree on its sign, and span 0.17 eV (1% of ωB97M-V's).", "of_which_eV": {"zero-point": -0.04, "spin–orbit": 0.0}, "dissociation_energy_of_Nb(NtBu)Cl⁺_into_these_in_ωB97M-V_eV": 10.96}, {"dissociative attachment": "e⁻ + Nb(NtBu)Cl → Nb(NtBu)⁻ + Cl", "eV": {"ωB97M-V": 3.87, "PBE0-D3(BJ)": 3.93, "r²SCAN-D4": 4.04, "B2GP-PLYP-D3(BJ)": 4.04, "CCSD(T)": 3.69}, "agreement": "They agree on its sign, and span 0.35 eV (9% of ωB97M-V's).", "of_which_eV": {"zero-point": -0.06, "spin–orbit": -0.03}, "dissociation_energy_of_Nb(NtBu)Cl⁻_into_these_in_ωB97M-V_eV": 5.28}, {"dissociative attachment": "e⁻ + Nb(NtBu)Cl → Nb(NtBu) + Cl⁻", "eV": {"ωB97M-V": 1.21, "PBE0-D3(BJ)": 1.12, "r²SCAN-D4": 1.16, "B2GP-PLYP-D3(BJ)": 1.3, "CCSD(T)": 1.22}, "agreement": "They agree on its sign, and span 0.18 eV (15% of ωB97M-V's).", "of_which_eV": {"zero-point": -0.04, "spin–orbit": 0.01}, "dissociation_energy_of_Nb(NtBu)Cl⁻_into_these_in_ωB97M-V_eV": 2.62}, {"ion pair": "e⁻ + Nb(NtBu)Cl → Nb(NtBu)⁺ + Cl⁻ + e⁻", "eV": {"ωB97M-V": 7.47, "PBE0-D3(BJ)": 7.6, "r²SCAN-D4": 7.63, "B2GP-PLYP-D3(BJ)": 7.69, "CCSD(T)": 7.69}, "agreement": "They agree on its sign, and span 0.22 eV (3% of ωB97M-V's).", "of_which_eV": {"zero-point": -0.03, "spin–orbit": 0.01}}]}], "notes": ["In ωB97M-V the lowest dissociative ionisation here is e⁻ + Nb(NtBu)Cl → Nb(NtBu)⁺ + Cl + 2 e⁻, at 11.06 eV. It's the lowest in the other methods too.", "In ωB97M-V the lowest dissociative attachment here is e⁻ + Nb(NtBu)Cl → Nb(NtBu) + Cl⁻, at 1.21 eV. It's the lowest in the other methods too."]}, "structures": [{"species": "Nb(NtBu)Cl", "spin": "triplet", "⟨S²⟩_in_ωB97M-V": 2.02, "spins_relaxed": ["singlet", "triplet"], "electronic_energies_of_other_low_spins_over_this_one_eV": {"singlet": {"ωB97M-V": 0.24, "PBE0-D3(BJ)": 0.28, "r²SCAN-D4": 0.22, "B2GP-PLYP-D3(BJ)": 0.21, "note": "This is a mixture of spins (⟨S²⟩ is 0.97 in ωB97M-V), so the pure singlet's gap may differ much. It's probably about twice as large."}}, "starts_relaxed": {"by the learned potential": 66, "by DFT": 4}, "in_ωB97X-D3(BJ)": {"parts": [{"part": "Nb", "count": 1, "Hirshfeld_charge_e": 0.53, "Hirshfeld_spin": 1.98}, {"part": "NtBu", "count": 1, "distances_Å": {"Nb–N": 1.732}, "Hirshfeld_charge_e": -0.24, "Hirshfeld_spin": -0.03}, {"part": "Cl", "count": 1, "distances_Å": {"Nb–Cl": 2.329}, "Hirshfeld_charge_e": -0.29, "Hirshfeld_spin": 0.06}], "angles_degrees": {"Cl–Nb–N": [118]}, "zero_point_energy_eV": 3.485, "atoms_Å": "Nb 0.000 0.000 0.000; C -3.027 1.425 1.894; C -2.937 1.083 0.401; C -4.075 0.135 -0.003; C -2.974 2.361 -0.446; N -1.675 0.409 0.160; H -3.977 1.936 2.119; H -2.196 2.087 2.184; H -2.969 0.510 2.502; H -5.054 0.611 0.165; H -4.031 -0.792 0.589; H -3.994 -0.130 -1.069; H -2.879 2.116 -1.516; H -2.143 3.027 -0.169; H -3.923 2.901 -0.294; Cl 1.574 1.635 0.522"}}, {"species": "Nb(NtBu)Cl⁺", "spin": "doublet", "⟨S²⟩_in_ωB97M-V": 0.76, "spins_relaxed": ["doublet", "quartet"], "starts_relaxed": {"by the learned potential": 28, "by DFT": 4}, "in_ωB97X-D3(BJ)": {"parts": [{"part": "Nb", "count": 1, "Hirshfeld_charge_e": 1.04, "Hirshfeld_spin": 1.03}, {"part": "NtBu", "count": 1, "distances_Å": {"Nb–N": 1.692}, "Hirshfeld_charge_e": 0.05, "Hirshfeld_spin": -0.05}, {"part": "Cl", "count": 1, "distances_Å": {"Nb–Cl": 2.234}, "Hirshfeld_charge_e": -0.09, "Hirshfeld_spin": 0.02}], "angles_degrees": {"Cl–Nb–N": [105]}, "zero_point_energy_eV": 3.5, "atoms_Å": "Nb 0.000 0.000 0.000; C -1.370 1.371 3.222; C -1.809 1.818 1.824; C -3.282 1.488 1.561; C -1.507 3.300 1.581; N -1.015 1.049 0.856; H -1.550 0.296 3.369; H -1.949 1.924 3.977; H -0.302 1.579 3.387; H -3.910 2.050 2.268; H -3.479 0.415 1.704; H -3.577 1.776 0.540; H -1.793 3.601 0.561; H -2.087 3.908 2.291; H -0.440 3.518 1.736; Cl 0.921 -1.314 1.554"}}, {"species": "Nb(NtBu)Cl⁻", "spin": "quartet", "⟨S²⟩_in_ωB97M-V": 3.77, "spins_relaxed": ["doublet", "quartet"], "electronic_energies_of_other_low_spins_over_this_one_eV": {"doublet": {"ωB97M-V": 0.14, "PBE0-D3(BJ)": 0.33, "r²SCAN-D4": 0.24, "B2GP-PLYP-D3(BJ)": 0.15, "note": "This is a mixture of spins (⟨S²⟩ is 1.15 in ωB97M-V), so the pure doublet's gap may differ much."}}, "starts_relaxed": {"by the learned potential": 48, "by DFT": 6}, "in_ωB97X-D3(BJ)": {"parts": [{"part": "Nb", "count": 1, "Hirshfeld_charge_e": 0.06, "Hirshfeld_spin": 2.94}, {"part": "NtBu", "count": 1, "distances_Å": {"Nb–N": 1.802}, "Hirshfeld_charge_e": -0.6, "Hirshfeld_spin": 0.01}, {"part": "Cl", "count": 1, "distances_Å": {"Nb–Cl": 2.476}, "Hirshfeld_charge_e": -0.46, "Hirshfeld_spin": 0.05}], "angles_degrees": {"Cl–Nb–N": [156]}, "zero_point_energy_eV": 3.443, "atoms_Å": "Nb 0.000 0.000 0.000; C -3.246 1.387 2.021; C -2.924 1.261 0.520; C -3.915 0.276 -0.131; C -3.068 2.642 -0.148; N -1.583 0.786 0.355; H -4.273 1.759 2.193; H -2.531 2.078 2.496; H -3.137 0.405 2.508; H -4.964 0.611 -0.022; H -3.809 -0.718 0.334; H -3.684 0.172 -1.203; H -2.832 2.561 -1.221; H -2.350 3.346 0.302; H -4.090 3.051 -0.036; Cl 1.510 -1.687 -1.001"}}], "notes_on_the_results": {"doubts": ["ωB97M-V is 0.60 eV from CCSD(T) for e⁻ + Nb(NtBu)Cl → NbCl + NtBu⁺ (rearranged) + 2 e⁻ (and over 0.35 eV for 5 more thresholds), so the main value is unsure.", "CCSD(T) is unsure, since its triples move it by 0.63 eV for Nb(NtBu)Cl → NbCl + NtBu (and over 0.6 eV for 1 more threshold).", "The doublet of Nb(NtBu)Cl⁻ lies too close to its quartet to be sure of its spin.", "The quartet of NbCl⁻ lies too close to its sextet to be sure of its spin.", "In the reference determinant of CCSD(T), Nb(NtBu)⁻ is a mixture of spins (⟨S²⟩ is 2.29, against 2.00 for a pure triplet), which makes CCSD(T) and B2GP-PLYP-D3(BJ) less sure.", "In ωB97M-V, Nb(NtBu)Cl⁻ at the neutral's structure is a mixture of spins (⟨S²⟩ is 1.10, against 0.75 for a pure doublet), and no energy is corrected for that."]}, "run_times": ["search over shapes, conformers and spins, with the learned potential OrbMol-v2, 3 runs (14 to 16 atoms): 24 to 59 s each on 4 vCPUs (AMD EPYC).", "ωB97X-D3(BJ) relaxations of a neutral species, with its vibrations, and its single points in four functionals and with spin–orbit coupling, and its ions at that structure, its Hartree–Fock orbitals and its dipole in small fields, in PySCF, 2 runs (15 to 16 atoms): 1,396 to 2,668 s each on 8 vCPUs (AMD EPYC).", "CCSD(T) in a quadruple-zeta basis, in PySCF, 6 runs (16 atoms): 6,751 to 13,192 s each on 32 vCPUs (AMD EPYC, Intel Xeon).", "search over the ions' shapes, conformers and spins, with the learned potential OrbMol-v2, 3 runs (14 to 16 atoms): 60 to 147 s each on 4 vCPUs (AMD EPYC).", "ωB97X-D3(BJ) relaxations of a cation, with its vibrations, and its single points in four functionals and with spin–orbit coupling, in PySCF, 2 runs (15 to 16 atoms): 932 to 948 s each on 8 vCPUs (AMD EPYC).", "ωB97X-D3(BJ) relaxations of an anion, with its vibrations, and its single points in four functionals and with spin–orbit coupling, in PySCF, 2 runs (15 to 16 atoms): 925 to 2,360 s each on 8 vCPUs (AMD EPYC).", "ωB97X-D3(BJ) relaxations of a neutral species, with its vibrations, and its single points in four functionals and with spin–orbit coupling, and its ions at that structure, its Hartree–Fock orbitals and its dipole in small fields, in PySCF, 3 runs (1 to 14 atoms): 20 to 732 s each on 4 vCPUs (AMD EPYC).", "CCSD(T) in a quadruple-zeta basis, in PySCF, 6 runs (1 to 2 atoms): 6 to 231 s each on 4 vCPUs (AMD EPYC, Intel Xeon).", "ωB97X-D3(BJ) relaxations of a cation, with its vibrations, and its single points in four functionals and with spin–orbit coupling, in PySCF, 3 runs (1 to 14 atoms): 14 to 588 s each on 4 vCPUs (AMD EPYC).", "ωB97X-D3(BJ) relaxations of an anion, with its vibrations, and its single points in four functionals and with spin–orbit coupling, in PySCF, 3 runs (1 to 14 atoms): 13 to 656 s each on 4 vCPUs (AMD EPYC).", "CCSD(T) in a quadruple-zeta basis, in PySCF, 6 runs (14 atoms): 559 to 909 s each on 8 vCPUs (AMD EPYC, Intel Xeon).", "CCSD(T) in a quadruple-zeta basis, in PySCF, 6 runs (15 atoms): 3,268 to 6,071 s each on 16 vCPUs (AMD EPYC, Intel Xeon)."]}